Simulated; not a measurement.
{"formula": "CuSiO3", "space_group": "R-3", "property": "effective masses", "method": {"name": "r²SCAN without spin–orbit coupling or phonons, as the bare bands' conductivity masses, averaged over each edge's carriers at 300 K", "program": "The DFT code and BoltzTraP2 26.3.1"}, "notes": ["A carrier's mass is the harmonic mean over directions.", "The distance to the next band is the least at one k-point, among the states within 0.1 eV of the edge.", "The moments are held in their order, which a real crystal may have lost at 300 K. Another order, even of nearly the same energy, can halve or double a heavy mass.", "The remaining notes are on the crystal's structure and ground state.", "r²SCAN can choose the wrong magnetic order, or give one to a crystal that really has none."], "caution": "Some of these results are doubtful; see the notes after them.", "structure": {"cell": {"a": 14.459, "c": 7.736}, "sites": [["Cu", "18f", 0.0101, 0.4089, 0.4448], ["Si", "18f", 0.0423, 0.825, 0.5373], ["O", "18f", 0.0166, 0.7173, 0.4304], ["O", "18f", 0.0574, 0.5544, 0.3751], ["O", "18f", 0.0707, 0.1817, 0.4154]], "relaxed_in": "r²SCAN", "starting_structure": "a measured one from the Crystallography Open Database"}, "values": {"electron_mass_mₑ": 23, "electron_masses_by_direction_mₑ": {"in the ab plane": 24, "along c": 22}, "electron_density_of_states_mass_mₑ": 11, "effective_density_of_conduction_states_at_300_K_per_cm3": 9.3e+20, "distance_to_the_next_conduction_band_of_its_spin_eV": 0.0, "hole_mass_mₑ": 12, "hole_masses_by_direction_mₑ": {"in the ab plane": 15, "along c": 9.3}, "hole_density_of_states_mass_mₑ": 6.5, "effective_density_of_valence_states_at_300_K_per_cm3": 4.1e+20, "distance_to_the_next_valence_band_of_its_spin_eV": 0.0}, "ground_state": {"method": "r²SCAN", "program": "dft", "energy_above_hull_meV_per_atom": 50, "magnetic_order": "antiferromagnetic"}, "notes_on_the_results": {"notes": ["The gap of these bands, 1.84 eV, is well under HSE06's, 4.31, but HSE06 can overstate the gaps of such compounds, so either may be the nearer.", "The magnetic cell is twice as large as the crystal's primitive cell. That folds the bands, so the next band can be the same one, brought from another wavevector.", "The remaining notes are on the crystal's structure and ground state.", "Without a U, the gap in r²SCAN of a compound with moments on an open d shell can be several times too narrow."], "on_the_method": {"known_error": "We have no test on magnets or on bands as narrow as its electrons' and holes', whose masses depend strongly on the functional, and whose real carriers often hop as small polarons."}}, "run_times": {"this_property": ["r²SCAN single point with band energies, 7 runs (60 atoms, 54 k-points, spin-polarised): from 1.9 min (bands at 18 k-points) to 10 min (bands at 160 k-points) on 16 vCPUs, summing to 50 min.", "BoltzTraP2, band interpolation and Boltzmann transport (60 atoms, 24 bands, 130 irreducible k-points): 7 s on 4 vCPUs (AMD EPYC).", "Together these used 13 vCPU-hours."]}}